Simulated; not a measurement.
{"material": "amorphous Sc₀.₈Si₀.₂O₁.₁₆N₀.₂₉ on GaN", "family": "amorphous insulators on GaN and silicon carbide", "design": {"channel": "GaN", "host": "Sc", "guest": "Si", "share": 0.2, "nitrogen": 0.2}, "what": "one periodic stack of amorphous Sc₀.₈Si₀.₂O₁.₁₆N₀.₂₉ and GaN(0001), with two interfaces", "formula": "Ga120Sc40H18N136O65Si10", "method": "Quenched from the melt with the learned potential PET-MAD, and partly relaxed in r²SCAN with the channel's inner planes held. The barriers use this stack's line-up, HSE06 edges for the channel, and dielectric-dependent PBE0 edges for the vibrating glass. The channel is two mirrored halves, whose backs are capped with hydrogen and face each other across a gap.", "check_against_measurements": {"summary": "Barriers for holes were compared with 18 photoemission values from three groups, mostly of simple oxides on GaN. A change of insulator within one group's values was 0.63 eV off, against 1.03 eV for predicting no change, but among the metal oxides alone it was hardly better than predicting no change. Barriers for electrons failed the same check (1.6 eV off, no better than no change), and oxynitrides, the interface's own dipole and the other properties are unchecked.", "properties": {"barrier for holes": {"bar": "missed, with an error in a change of 0.63 eV, where 0.5 was allowed and predicting no change gives 1.03", "least_change_taken_as_resolved": "0.65 eV"}}, "failed": {"barrier for electrons": "an error in a change of 1.63 eV, against a bar of 0.50 and 1.60 for predicting no change"}}, "known_limit": "Against 12 measured cases on GaN and SiC, ten of this method's conduction edges were within about 0.8 eV, as often high as low. MgO's was about 3 eV too low, and that of an oxide of Al and Ti 1.5 eV too high. So a change in the barrier for electrons between insulators was no better than predicting none.", "caveats": ["By our own rule, a cell is partly crystallised if its cations' strongest Bragg peak is over half a perfect crystal's. Glassy ones have 0.15 to 0.4 of it, and some lie between.", "The hybrid's gaps of these glasses can miss those of real films by about 2 eV either way. Silica's is 9.9 eV against a measured 8.9 (Afanas'ev and Stesmans, 2000), and MgO's barriers on GaN are 2.3 eV for holes and 0.1 for electrons, against a measured 1.2 and 2.8 (Supardan and colleagues, 2019)."], "quench_ps": 14.1, "partly_crystallised": false, "strongest_bragg_peak_of_the_cations": 0.225, "barriers_ev": {"electrons": 2.026, "holes": -0.333}, "r2scan_gap_at_one_k_point_ev": 1.363, "largest_force_left_ev_angstrom": 0.096, "structure_from_learned_potential": {"lattice_angstrom": [[9.567, 5.524, 0.0], [-9.567, 5.524, 0.0], [0.0, 0.0, 46.425]], "sites_fractional": [["Ga", 0.0084, 0.5062, 0.6054], ["Ga", 0.1694, 0.8364, 0.6012], ["Ga", 0.004, 0.0086, 0.6032], ["Ga", 0.1722, 0.34, 0.6044], ["Ga", 0.3359, 0.6716, 0.6035], ["Ga", 0.3346, 0.1741, 0.6036], ["Ga", 0.5022, 0.5092, 0.6053], ["Ga", 0.6677, 0.8394, 0.604], ["Ga", 0.5015, 0.0053, 0.6049], ["Ga", 0.6679, 0.335, 0.5973], ["Ga", 0.8379, 0.6722, 0.6071], ["Ga", 0.836, 0.171, 0.6038], ["N", 0.1697, 0.6697, 0.589], ["N", 0.335, 0.0072, 0.5899], ["N", 0.1699, 0.1732, 0.5896], ["N", 0.3361, 0.5058, 0.5901], ["N", 0.5015, 0.838, 0.5904], ["N", 0.5034, 0.3416, 0.5908], ["N", 0.6723, 0.672, 0.5918], ["N", 0.8338, 0.0034, 0.5898], ["N", 0.6699, 0.1704, 0.5893], ["N", 0.8376, 0.505, 0.5927], ["N", 0.0005, 0.8368, 0.5911], ["N", 0.0036, 0.3388, 0.5911], ["Ga", 0.1675, 0.6666, 0.5477], ["Ga", 0.3341, 0.0012, 0.5481], ["Ga", 0.1668, 0.1675, 0.548], ["Ga", 0.3333, 0.5006, 0.5483], ["Ga", 0.5, 0.8336, 0.5484], ["Ga", 0.4986, 0.3343, 0.5477], ["Ga", 0.6676, 0.6674, 0.5491], ["Ga", 0.8331, 0.0001, 0.5481], ["Ga", 0.667, 0.1652, 0.5473], ["Ga", 0.8361, 0.5028, 0.5483], ["Ga", 0.9996, 0.8338, 0.5485], ["Ga", 0.0008, 0.3341, 0.5488], ["N", 0.0, 0.5, 0.5346], ["N", 0.1667, 0.8333, 0.5346], ["N", 0.0, 0.0, 0.5346], ["N", 0.1667, 0.3333, 0.5346], ["N", 0.3333, 0.6667, 0.5346], ["N", 0.3333, 0.1667, 0.5346], ["N", 0.5, 0.5, 0.5346], ["N", 0.6667, 0.8333, 0.5346], ["N", 0.5, 0.0, 0.5346], ["N", 0.6667, 0.3333, 0.5346], ["N", 0.8333, 0.6667, 0.5346], ["N", 0.8333, 0.1667, 0.5346], ["Ga", 0.0, 0.5, 0.4925], ["Ga", 0.1667, 0.8333, 0.4925], ["Ga", 0.0, 0.0, 0.4925], ["Ga", 0.1667, 0.3333, 0.4925], ["Ga", 0.3333, 0.6667, 0.4925], ["Ga", 0.3333, 0.1667, 0.4925], ["Ga", 0.5, 0.5, 0.4925], ["Ga", 0.6667, 0.8333, 0.4925], ["Ga", 0.5, 0.0, 0.4925], ["Ga", 0.6667, 0.3333, 0.4925], ["Ga", 0.8333, 0.6667, 0.4925], ["Ga", 0.8333, 0.1667, 0.4925], ["N", 0.1667, 0.6667, 0.4787], ["N", 0.3333, 1.0, 0.4787], ["N", 0.1667, 0.1667, 0.4787], ["N", 0.3333, 0.5, 0.4787], ["N", 0.5, 0.8333, 0.4787], ["N", 0.5, 0.3333, 0.4787], ["N", 0.6667, 0.6667, 0.4787], ["N", 0.8333, 1.0, 0.4787], ["N", 0.6667, 0.1667, 0.4787], ["N", 0.8333, 0.5, 0.4787], ["N", 0.0, 0.8333, 0.4787], ["N", 1.0, 0.3333, 0.4787], ["Ga", 0.1667, 0.6667, 0.4365], ["Ga", 0.3333, 1.0, 0.4365], ["Ga", 0.1667, 0.1667, 0.4365], ["Ga", 0.3333, 0.5, 0.4365], ["Ga", 0.5, 0.8333, 0.4365], ["Ga", 0.5, 0.3333, 0.4365], ["Ga", 0.6667, 0.6667, 0.4365], ["Ga", 0.8333, 1.0, 0.4365], ["Ga", 0.6667, 0.1667, 0.4365], ["Ga", 0.8333, 0.5, 0.4365], ["Ga", 0.0, 0.8333, 0.4365], ["Ga", 1.0, 0.3333, 0.4365], ["N", 0.0, 0.5, 0.4227], ["N", 0.1667, 0.8333, 0.4227], ["N", 0.0, 0.0, 0.4227], ["N", 0.1667, 0.3333, 0.4227], ["N", 0.3333, 0.6667, 0.4227], ["N", 0.3333, 0.1667, 0.4227], ["N", 0.5, 0.5, 0.4227], ["N", 0.6667, 0.8333, 0.4227], ["N", 0.5, 0.0, 0.4227], ["N", 0.6667, 0.3333, 0.4227], ["N", 0.8333, 0.6667, 0.4227], ["N", 0.8333, 0.1667, 0.4227], ["Ga", 0.0, 0.5, 0.3806], ["Ga", 0.1667, 0.8333, 0.3806], ["Ga", 0.0, 0.0, 0.3806], ["Ga", 0.1667, 0.3333, 0.3806], ["Ga", 0.3333, 0.6667, 0.3806], ["Ga", 0.3333, 0.1667, 0.3806], ["Ga", 0.5, 0.5, 0.3806], ["Ga", 0.6667, 0.8333, 0.3806], ["Ga", 0.5, 0.0, 0.3806], ["Ga", 0.6667, 0.3333, 0.3806], ["Ga", 0.8333, 0.6667, 0.3806], ["Ga", 0.8333, 0.1667, 0.3806], ["N", 0.1667, 0.6667, 0.3668], ["N", 0.3333, 1.0, 0.3668], ["N", 0.1667, 0.1667, 0.3668], ["N", 0.3333, 0.5, 0.3668], ["N", 0.5, 0.8333, 0.3668], ["N", 0.5, 0.3333, 0.3668], ["N", 0.6667, 0.6667, 0.3668], ["N", 0.8333, 1.0, 0.3668], ["N", 0.6667, 0.1667, 0.3668], ["N", 0.8333, 0.5, 0.3668], ["N", 0.0, 0.8333, 0.3668], ["N", 1.0, 0.3333, 0.3668], ["H", 0.3333, 1.0, 0.3448], ["H", 0.1667, 0.1667, 0.3448], ["H", 0.3333, 0.5, 0.3448], ["H", 0.5, 0.8333, 0.3448], ["H", 0.6667, 0.6667, 0.3448], ["H", 0.6667, 0.1667, 0.3448], ["H", 0.8333, 0.5, 0.3448], ["H", 0.0, 0.8333, 0.3448], ["H", 1.0, 0.3333, 0.3448], ["Ga", 0.9998, 0.4981, 0.9991], ["Ga", 0.162, 0.8271, 0.0033], ["Ga", 0.9937, 0.9947, 0.0012], ["Ga", 0.1629, 0.3287, 0.0006], ["Ga", 0.3322, 0.6596, 0.997], ["Ga", 0.3304, 0.1643, 0.9989], ["Ga", 0.5005, 0.5009, 0.9995], ["Ga", 0.6632, 0.8331, 0.0015], ["Ga", 0.4969, 0.9954, 0.0032], ["Ga", 0.6636, 0.3292, 0.9998], ["Ga", 0.8319, 0.6651, 0.0001], ["Ga", 0.8304, 0.1654, 0.003], ["N", 0.1678, 0.6614, 0.0137], ["N", 0.3294, 0.9967, 0.0141], ["N", 0.1633, 0.162, 0.0141], ["N", 0.332, 0.4955, 0.0134], ["N", 0.4929, 0.8268, 0.0142], ["N", 0.4991, 0.3324, 0.0129], ["N", 0.6669, 0.6664, 0.0137], ["N", 0.8297, 0.9988, 0.0152], ["N", 0.6626, 0.1652, 0.0152], ["N", 0.8305, 0.4953, 0.0129], ["N", 0.9968, 0.8304, 0.0149], ["N", 0.9972, 0.3332, 0.0139], ["Ga", 0.1676, 0.6652, 0.0558], ["Ga", 0.3327, 0.0003, 0.0564], ["Ga", 0.1666, 0.1662, 0.0559], ["Ga", 0.3335, 0.4999, 0.0555], ["Ga", 0.4984, 0.8314, 0.0562], ["Ga", 0.4999, 0.3334, 0.0555], ["Ga", 0.6669, 0.6663, 0.0559], ["Ga", 0.8331, 0.9996, 0.0568], ["Ga", 0.6663, 0.1672, 0.0569], ["Ga", 0.8332, 0.4993, 0.0555], ["Ga", 0.9992, 0.8331, 0.0566], ["Ga", 0.0003, 0.3342, 0.0561], ["N", 0.0, 0.5, 0.0697], ["N", 0.1667, 0.8333, 0.0697], ["N", 0.0, 0.0, 0.0697], ["N", 0.1667, 0.3333, 0.0697], ["N", 0.3333, 0.6667, 0.0697], ["N", 0.3333, 0.1667, 0.0697], ["N", 0.5, 0.5, 0.0697], ["N", 0.6667, 0.8333, 0.0697], ["N", 0.5, 0.0, 0.0697], ["N", 0.6667, 0.3333, 0.0697], ["N", 0.8333, 0.6667, 0.0697], ["N", 0.8333, 0.1667, 0.0697], ["Ga", 0.0, 0.5, 0.1119], ["Ga", 0.1667, 0.8333, 0.1119], ["Ga", 0.0, 0.0, 0.1119], ["Ga", 0.1667, 0.3333, 0.1119], ["Ga", 0.3333, 0.6667, 0.1119], ["Ga", 0.3333, 0.1667, 0.1119], ["Ga", 0.5, 0.5, 0.1119], ["Ga", 0.6667, 0.8333, 0.1119], ["Ga", 0.5, 0.0, 0.1119], ["Ga", 0.6667, 0.3333, 0.1119], ["Ga", 0.8333, 0.6667, 0.1119], ["Ga", 0.8333, 0.1667, 0.1119], ["N", 0.1667, 0.6667, 0.1257], ["N", 0.3333, 1.0, 0.1257], ["N", 0.1667, 0.1667, 0.1257], ["N", 0.3333, 0.5, 0.1257], ["N", 0.5, 0.8333, 0.1257], ["N", 0.5, 0.3333, 0.1257], ["N", 0.6667, 0.6667, 0.1257], ["N", 0.8333, 1.0, 0.1257], ["N", 0.6667, 0.1667, 0.1257], ["N", 0.8333, 0.5, 0.1257], ["N", 0.0, 0.8333, 0.1257], ["N", 1.0, 0.3333, 0.1257], ["Ga", 0.1667, 0.6667, 0.1678], ["Ga", 0.3333, 1.0, 0.1678], ["Ga", 0.1667, 0.1667, 0.1678], ["Ga", 0.3333, 0.5, 0.1678], ["Ga", 0.5, 0.8333, 0.1678], ["Ga", 0.5, 0.3333, 0.1678], ["Ga", 0.6667, 0.6667, 0.1678], ["Ga", 0.8333, 1.0, 0.1678], ["Ga", 0.6667, 0.1667, 0.1678], ["Ga", 0.8333, 0.5, 0.1678], ["Ga", 0.0, 0.8333, 0.1678], ["Ga", 1.0, 0.3333, 0.1678], ["N", 0.0, 0.5, 0.1816], ["N", 0.1667, 0.8333, 0.1816], ["N", 0.0, 0.0, 0.1816], ["N", 0.1667, 0.3333, 0.1816], ["N", 0.3333, 0.6667, 0.1816], ["N", 0.3333, 0.1667, 0.1816], ["N", 0.5, 0.5, 0.1816], ["N", 0.6667, 0.8333, 0.1816], ["N", 0.5, 0.0, 0.1816], ["N", 0.6667, 0.3333, 0.1816], ["N", 0.8333, 0.6667, 0.1816], ["N", 0.8333, 0.1667, 0.1816], ["Ga", 0.0, 0.5, 0.2238], ["Ga", 0.1667, 0.8333, 0.2238], ["Ga", 0.0, 0.0, 0.2238], ["Ga", 0.1667, 0.3333, 0.2238], ["Ga", 0.3333, 0.6667, 0.2238], ["Ga", 0.3333, 0.1667, 0.2238], ["Ga", 0.5, 0.5, 0.2238], ["Ga", 0.6667, 0.8333, 0.2238], ["Ga", 0.5, 0.0, 0.2238], ["Ga", 0.6667, 0.3333, 0.2238], ["Ga", 0.8333, 0.6667, 0.2238], ["Ga", 0.8333, 0.1667, 0.2238], ["N", 0.1667, 0.6667, 0.2376], ["N", 0.3333, 1.0, 0.2376], ["N", 0.1667, 0.1667, 0.2376], ["N", 0.3333, 0.5, 0.2376], ["N", 0.5, 0.8333, 0.2376], ["N", 0.5, 0.3333, 0.2376], ["N", 0.6667, 0.6667, 0.2376], ["N", 0.8333, 1.0, 0.2376], ["N", 0.6667, 0.1667, 0.2376], ["N", 0.8333, 0.5, 0.2376], ["N", 0.0, 0.8333, 0.2376], ["N", 1.0, 0.3333, 0.2376], ["H", 0.3333, 1.0, 0.2595], ["H", 0.1667, 0.1667, 0.2595], ["H", 0.3333, 0.5, 0.2595], ["H", 0.5, 0.8333, 0.2595], ["H", 0.6667, 0.6667, 0.2595], ["H", 0.6667, 0.1667, 0.2595], ["H", 0.8333, 0.5, 0.2595], ["H", 0.0, 0.8333, 0.2595], ["H", 1.0, 0.3333, 0.2595], ["N", 0.3232, 0.1548, 0.8631], ["O", 0.3448, 0.0238, 0.7021], ["Sc", 0.4972, 0.6863, 0.6691], ["O", 0.8446, 0.4925, 0.7946], ["Sc", 0.5334, 0.68, 0.9366], ["Sc", 0.486, 0.3453, 0.9371], ["Si", 0.652, 0.1488, 0.9499], ["O", 0.5164, 0.0127, 0.7458], ["O", 0.1499, 0.9005, 0.7526], ["O", 0.6801, 0.1671, 0.7012], ["Sc", 0.0422, 0.2262, 0.7277], ["Sc", 0.1453, 0.1492, 0.9402], ["N", 0.2375, 0.6958, 0.7453], ["Sc", 0.2059, 0.4552, 0.9301], ["Sc", 0.2443, 0.0867, 0.7806], ["O", 0.7324, 0.8225, 0.9109], ["Sc", 0.1554, 0.3481, 0.8205], ["Si", 0.2824, 0.0184, 0.8847], ["N", 0.5959, 0.6878, 0.8445], ["Sc", 0.007, 0.5329, 0.8185], ["O", 0.3437, 0.4742, 0.8441], ["Si", 0.8613, 0.6714, 0.6829], ["Sc", 0.8439, 0.8443, 0.7267], ["N", 0.9821, 0.0758, 0.9094], ["Sc", 0.8441, 0.3621, 0.7104], ["Si", 0.4951, 0.5294, 0.8273], ["O", 0.0103, 0.0363, 0.746], ["N", 0.5096, 0.0298, 0.6441], ["O", 0.5336, 0.3959, 0.8979], ["Sc", 0.8172, 0.3186, 0.7759], ["Sc", 0.3675, 0.8499, 0.7194], ["O", 0.9685, 0.9911, 0.9619], ["O", 0.5511, 0.8889, 0.8778], ["O", 0.3392, 0.1862, 0.6435], ["O", 0.8591, 0.1716, 0.7555], ["O", 0.1478, 0.8078, 0.9624], ["O", 0.4798, 0.5518, 0.7932], ["Sc", 0.9894, 0.7995, 0.785], ["Sc", 0.409, 0.6805, 0.8655], ["O", 0.3861, 0.5954, 0.9029], ["O", 0.0468, 0.5476, 0.644], ["O", 0.8352, 0.1705, 0.6432], ["Sc", 0.4954, 0.2078, 0.8352], ["O", 0.1816, 0.3364, 0.6441], ["Sc", 0.9387, 0.8642, 0.9068], ["O", 0.1899, 0.8871, 0.8617], ["O", 0.161, 0.1986, 0.6959], ["O", 0.5642, 0.5128, 0.7425], ["N", 0.7828, 0.7115, 0.8003], ["O", 0.1919, 0.8263, 0.6409], ["N", 0.344, 0.2054, 0.7455], ["O", 0.5272, 0.5181, 0.9593], ["O", 0.6523, 0.8421, 0.9623], ["O", 0.7203, 0.8842, 0.7588], ["O", 0.6582, 0.1987, 0.8047], ["Sc", 0.1709, 0.0341, 0.7187], ["Sc", 0.8893, 0.033, 0.7828], ["Sc", 0.3392, 0.0169, 0.659], ["N", 0.0988, 0.214, 0.8553], ["Si", 0.1838, 0.685, 0.656], ["O", 0.6674, 0.1031, 0.917], ["Sc", 0.5104, 0.2047, 0.7243], ["O", 0.5554, 0.4229, 0.8324], ["Sc", 0.7752, 0.1604, 0.8354], ["O", 0.0154, 0.5317, 0.9589], ["O", 0.2162, 0.6591, 0.8542], ["O", 0.8826, 0.6879, 0.7486], ["O", 0.9894, 0.4715, 0.7461], ["O", 0.4231, 0.5223, 0.6977], ["O", 0.8905, 0.5508, 0.695], ["Sc", 0.5185, 0.0106, 0.7886], ["O", 0.7906, 0.1516, 0.9633], ["O", 0.6, 0.1383, 0.8613], ["Sc", 0.0696, 0.6848, 0.8757], ["N", 0.708, 0.6664, 0.6948], ["N", 0.9082, 0.8431, 0.8636], ["O", 0.1977, 0.7211, 0.6898], ["O", 0.9965, 0.0291, 0.6422], ["Sc", 0.3411, 0.3423, 0.6683], ["Si", 0.5574, 0.0332, 0.8891], ["Sc", 0.6638, 0.0357, 0.6669], ["N", 0.7582, 0.9819, 0.8182], ["Sc", 0.7817, 0.6502, 0.8416], ["O", 0.0483, 0.9919, 0.8032], ["N", 0.4026, 0.9982, 0.9028], ["O", 0.6615, 0.8445, 0.6447], ["Sc", 0.3559, 0.3455, 0.8787], ["N", 0.3276, 0.1563, 0.9585], ["O", 0.3262, 0.6797, 0.645], ["Sc", 0.8123, 0.9983, 0.9386], ["O", 0.1351, 0.311, 0.9616], ["O", 0.1706, 0.9893, 0.9117], ["O", 0.0967, 0.7376, 0.8082], ["Si", 0.1565, 0.5332, 0.7579], ["O", 0.5289, 0.3623, 0.695], ["O", 0.287, 0.3241, 0.9186], ["Sc", 0.2819, 0.8354, 0.825], ["N", 0.9864, 0.8323, 0.6969], ["Sc", 0.8469, 0.8839, 0.665], ["Sc", 0.7208, 0.5458, 0.7715], ["Si", 0.5653, 0.517, 0.7072], ["O", 0.5055, 0.0172, 0.9625], ["O", 0.8528, 0.6917, 0.6474], ["O", 0.159, 0.5167, 0.7933], ["Si", 0.9984, 0.1993, 0.885], ["O", 0.1965, 0.4127, 0.7464], ["O", 0.7009, 0.3415, 0.7453], ["O", 0.9826, 0.3104, 0.6976], ["O", 0.0547, 0.3541, 0.9], ["Sc", 0.6957, 0.0162, 0.7278], ["O", 0.6483, 0.2918, 0.9575], ["O", 0.5296, 0.8553, 0.6978], ["Si", 0.004, 0.6674, 0.9494], ["O", 0.2432, 0.2706, 0.795], ["N", 0.368, 0.0414, 0.8076], ["O", 0.9095, 0.5645, 0.8529], ["Sc", 0.3133, 0.9796, 0.9433], ["O", 0.9444, 0.3155, 0.8158], ["O", 0.3447, 0.6343, 0.9578], ["N", 0.8309, 1.0, 0.6974], ["O", 0.8329, 0.1189, 0.873], ["O", 0.4806, 0.5191, 0.6441], ["O", 0.4515, 0.8282, 0.8093], ["Sc", 0.6263, 0.783, 0.8003], ["Sc", 0.0933, 0.0284, 0.8459], ["Sc", 0.0566, 0.6949, 0.7265], ["O", 0.0054, 0.6963, 0.915], ["Sc", 0.3606, 0.3907, 0.7606], ["O", 0.8668, 0.6684, 0.9612], ["Sc", 0.7435, 0.8937, 0.8644], ["Sc", 0.0087, 0.1998, 0.6654]]}, "structure_after_r2scan": {"lattice_angstrom": [[9.567, 5.524, 0.0], [-9.567, 5.524, 0.0], [0.0, 0.0, 46.425]], "sites_fractional": [["Ga", 0.0086, 0.5051, 0.6056], ["Ga", 0.1691, 0.835, 0.6014], ["Ga", 0.0035, 0.0075, 0.6035], ["Ga", 0.172, 0.3384, 0.605], ["Ga", 0.336, 0.6702, 0.6038], ["Ga", 0.3339, 0.1721, 0.6041], ["Ga", 0.5017, 0.5075, 0.6057], ["Ga", 0.668, 0.8379, 0.6047], ["Ga", 0.5018, 0.0037, 0.6054], ["Ga", 0.6676, 0.3336, 0.5983], ["Ga", 0.8376, 0.6707, 0.6072], ["Ga", 0.8356, 0.1694, 0.6043], ["N", 0.1702, 0.6688, 0.589], ["N", 0.3351, 0.0058, 0.59], ["N", 0.1699, 0.1722, 0.5897], ["N", 0.3357, 0.5045, 0.5902], ["N", 0.5017, 0.8362, 0.5905], ["N", 0.5031, 0.34, 0.591], ["N", 0.672, 0.6707, 0.5919], ["N", 0.8333, 0.0022, 0.5899], ["N", 0.67, 0.1695, 0.5895], ["N", 0.8376, 0.5037, 0.5925], ["N", 0.0005, 0.8358, 0.5911], ["N", 0.0034, 0.3375, 0.5912], ["Ga", 0.1676, 0.6666, 0.5479], ["Ga", 0.3341, 0.0012, 0.5484], ["Ga", 0.1668, 0.1675, 0.5483], ["Ga", 0.3331, 0.5005, 0.5486], ["Ga", 0.5002, 0.8335, 0.5487], ["Ga", 0.4987, 0.3343, 0.5482], ["Ga", 0.6675, 0.6675, 0.5494], ["Ga", 0.8329, 0.9999, 0.5484], ["Ga", 0.6671, 0.1653, 0.5477], ["Ga", 0.8359, 0.5025, 0.5487], ["Ga", 0.9996, 0.8338, 0.5488], ["Ga", 0.0009, 0.3339, 0.5491], ["N", 0.0, 0.5, 0.5346], ["N", 0.1667, 0.8333, 0.5346], ["N", 0.0, 0.0, 0.5346], ["N", 0.1667, 0.3333, 0.5346], ["N", 0.3333, 0.6667, 0.5346], ["N", 0.3333, 0.1667, 0.5346], ["N", 0.5, 0.5, 0.5346], ["N", 0.6667, 0.8333, 0.5346], ["N", 0.5, 0.0, 0.5346], ["N", 0.6667, 0.3333, 0.5346], ["N", 0.8333, 0.6667, 0.5346], ["N", 0.8333, 0.1667, 0.5346], ["Ga", 0.0, 0.5, 0.4925], ["Ga", 0.1667, 0.8333, 0.4925], ["Ga", 0.0, 0.0, 0.4925], ["Ga", 0.1667, 0.3333, 0.4925], ["Ga", 0.3333, 0.6667, 0.4925], ["Ga", 0.3333, 0.1667, 0.4925], ["Ga", 0.5, 0.5, 0.4925], ["Ga", 0.6667, 0.8333, 0.4925], ["Ga", 0.5, 0.0, 0.4925], ["Ga", 0.6667, 0.3333, 0.4925], ["Ga", 0.8333, 0.6667, 0.4925], ["Ga", 0.8333, 0.1667, 0.4925], ["N", 0.1667, 0.6667, 0.4787], ["N", 0.3333, 1.0, 0.4787], ["N", 0.1667, 0.1667, 0.4787], ["N", 0.3333, 0.5, 0.4787], ["N", 0.5, 0.8333, 0.4787], ["N", 0.5, 0.3333, 0.4787], ["N", 0.6667, 0.6667, 0.4787], ["N", 0.8333, 1.0, 0.4787], ["N", 0.6667, 0.1667, 0.4787], ["N", 0.8333, 0.5, 0.4787], ["N", 0.0, 0.8333, 0.4787], ["N", 1.0, 0.3333, 0.4787], ["Ga", 0.1667, 0.6667, 0.4365], ["Ga", 0.3333, 1.0, 0.4365], ["Ga", 0.1667, 0.1667, 0.4365], ["Ga", 0.3333, 0.5, 0.4365], ["Ga", 0.5, 0.8333, 0.4365], ["Ga", 0.5, 0.3333, 0.4365], ["Ga", 0.6667, 0.6667, 0.4365], ["Ga", 0.8333, 1.0, 0.4365], ["Ga", 0.6667, 0.1667, 0.4365], ["Ga", 0.8333, 0.5, 0.4365], ["Ga", 0.0, 0.8333, 0.4365], ["Ga", 1.0, 0.3333, 0.4365], ["N", 0.0, 0.5, 0.4227], ["N", 0.1667, 0.8333, 0.4227], ["N", 0.0, 0.0, 0.4227], ["N", 0.1667, 0.3333, 0.4227], ["N", 0.3333, 0.6667, 0.4227], ["N", 0.3333, 0.1667, 0.4227], ["N", 0.5, 0.5, 0.4227], ["N", 0.6667, 0.8333, 0.4227], ["N", 0.5, 0.0, 0.4227], ["N", 0.6667, 0.3333, 0.4227], ["N", 0.8333, 0.6667, 0.4227], ["N", 0.8333, 0.1667, 0.4227], ["Ga", 0.0, 0.5, 0.3806], ["Ga", 0.1667, 0.8333, 0.3806], ["Ga", 0.0, 0.0, 0.3806], ["Ga", 0.1667, 0.3333, 0.3806], ["Ga", 0.3333, 0.6667, 0.3806], ["Ga", 0.3333, 0.1667, 0.3806], ["Ga", 0.5, 0.5, 0.3806], ["Ga", 0.6667, 0.8333, 0.3806], ["Ga", 0.5, 0.0, 0.3806], ["Ga", 0.6667, 0.3333, 0.3806], ["Ga", 0.8333, 0.6667, 0.3806], ["Ga", 0.8333, 0.1667, 0.3806], ["N", 0.1667, 0.6667, 0.3668], ["N", 0.3333, 1.0, 0.3668], ["N", 0.1667, 0.1667, 0.3668], ["N", 0.3333, 0.5, 0.3668], ["N", 0.5, 0.8333, 0.3668], ["N", 0.5, 0.3333, 0.3668], ["N", 0.6667, 0.6667, 0.3668], ["N", 0.8333, 1.0, 0.3668], ["N", 0.6667, 0.1667, 0.3668], ["N", 0.8333, 0.5, 0.3668], ["N", 0.0, 0.8333, 0.3668], ["N", 1.0, 0.3333, 0.3668], ["H", 0.3333, 1.0, 0.3448], ["H", 0.1667, 0.1667, 0.3448], ["H", 0.3333, 0.5, 0.3448], ["H", 0.5, 0.8333, 0.3448], ["H", 0.6667, 0.6667, 0.3448], ["H", 0.6667, 0.1667, 0.3448], ["H", 0.8333, 0.5, 0.3448], ["H", 0.0, 0.8333, 0.3448], ["H", 1.0, 0.3333, 0.3448], ["Ga", 0.9993, 0.4977, 0.9991], ["Ga", 0.1618, 0.8263, 0.0032], ["Ga", 0.9939, 0.9947, 0.001], ["Ga", 0.1637, 0.3287, 0.0002], ["Ga", 0.3324, 0.6589, 0.9966], ["Ga", 0.3308, 0.1636, 0.9984], ["Ga", 0.5008, 0.5005, 0.9986], ["Ga", 0.6634, 0.8329, 0.001], ["Ga", 0.4971, 0.9949, 0.0029], ["Ga", 0.6638, 0.3282, 0.9992], ["Ga", 0.8318, 0.6648, 0.0], ["Ga", 0.8305, 0.1645, 0.0026], ["N", 0.168, 0.6609, 0.0137], ["N", 0.3297, 0.9957, 0.0141], ["N", 0.1639, 0.162, 0.014], ["N", 0.333, 0.4954, 0.0132], ["N", 0.4933, 0.8265, 0.014], ["N", 0.5, 0.3325, 0.0125], ["N", 0.6666, 0.6659, 0.0134], ["N", 0.8296, 0.9984, 0.0151], ["N", 0.6629, 0.1648, 0.015], ["N", 0.8299, 0.4946, 0.013], ["N", 0.997, 0.8301, 0.015], ["N", 0.9975, 0.3325, 0.0137], ["Ga", 0.1678, 0.6652, 0.0556], ["Ga", 0.3327, 0.0002, 0.0561], ["Ga", 0.1667, 0.1663, 0.0556], ["Ga", 0.3337, 0.4999, 0.0552], ["Ga", 0.4983, 0.8313, 0.0558], ["Ga", 0.5, 0.3336, 0.0551], ["Ga", 0.6666, 0.6662, 0.0556], ["Ga", 0.8329, 0.9996, 0.0565], ["Ga", 0.6663, 0.1672, 0.0566], ["Ga", 0.8329, 0.499, 0.0554], ["Ga", 0.9992, 0.8331, 0.0564], ["Ga", 0.0003, 0.3341, 0.0558], ["N", 0.0, 0.5, 0.0697], ["N", 0.1667, 0.8333, 0.0697], ["N", 0.0, 0.0, 0.0697], ["N", 0.1667, 0.3333, 0.0697], ["N", 0.3333, 0.6667, 0.0697], ["N", 0.3333, 0.1667, 0.0697], ["N", 0.5, 0.5, 0.0697], ["N", 0.6667, 0.8333, 0.0697], ["N", 0.5, 0.0, 0.0697], ["N", 0.6667, 0.3333, 0.0697], ["N", 0.8333, 0.6667, 0.0697], ["N", 0.8333, 0.1667, 0.0697], ["Ga", 0.0, 0.5, 0.1119], ["Ga", 0.1667, 0.8333, 0.1119], ["Ga", 0.0, 0.0, 0.1119], ["Ga", 0.1667, 0.3333, 0.1119], ["Ga", 0.3333, 0.6667, 0.1119], ["Ga", 0.3333, 0.1667, 0.1119], ["Ga", 0.5, 0.5, 0.1119], ["Ga", 0.6667, 0.8333, 0.1119], ["Ga", 0.5, 0.0, 0.1119], ["Ga", 0.6667, 0.3333, 0.1119], ["Ga", 0.8333, 0.6667, 0.1119], ["Ga", 0.8333, 0.1667, 0.1119], ["N", 0.1667, 0.6667, 0.1257], ["N", 0.3333, 1.0, 0.1257], ["N", 0.1667, 0.1667, 0.1257], ["N", 0.3333, 0.5, 0.1257], ["N", 0.5, 0.8333, 0.1257], ["N", 0.5, 0.3333, 0.1257], ["N", 0.6667, 0.6667, 0.1257], ["N", 0.8333, 1.0, 0.1257], ["N", 0.6667, 0.1667, 0.1257], ["N", 0.8333, 0.5, 0.1257], ["N", 0.0, 0.8333, 0.1257], ["N", 1.0, 0.3333, 0.1257], ["Ga", 0.1667, 0.6667, 0.1678], ["Ga", 0.3333, 1.0, 0.1678], ["Ga", 0.1667, 0.1667, 0.1678], ["Ga", 0.3333, 0.5, 0.1678], ["Ga", 0.5, 0.8333, 0.1678], ["Ga", 0.5, 0.3333, 0.1678], ["Ga", 0.6667, 0.6667, 0.1678], ["Ga", 0.8333, 1.0, 0.1678], ["Ga", 0.6667, 0.1667, 0.1678], ["Ga", 0.8333, 0.5, 0.1678], ["Ga", 0.0, 0.8333, 0.1678], ["Ga", 1.0, 0.3333, 0.1678], ["N", 0.0, 0.5, 0.1816], ["N", 0.1667, 0.8333, 0.1816], ["N", 0.0, 0.0, 0.1816], ["N", 0.1667, 0.3333, 0.1816], ["N", 0.3333, 0.6667, 0.1816], ["N", 0.3333, 0.1667, 0.1816], ["N", 0.5, 0.5, 0.1816], ["N", 0.6667, 0.8333, 0.1816], ["N", 0.5, 0.0, 0.1816], ["N", 0.6667, 0.3333, 0.1816], ["N", 0.8333, 0.6667, 0.1816], ["N", 0.8333, 0.1667, 0.1816], ["Ga", 0.0, 0.5, 0.2238], ["Ga", 0.1667, 0.8333, 0.2238], ["Ga", 0.0, 0.0, 0.2238], ["Ga", 0.1667, 0.3333, 0.2238], ["Ga", 0.3333, 0.6667, 0.2238], ["Ga", 0.3333, 0.1667, 0.2238], ["Ga", 0.5, 0.5, 0.2238], ["Ga", 0.6667, 0.8333, 0.2238], ["Ga", 0.5, 0.0, 0.2238], ["Ga", 0.6667, 0.3333, 0.2238], ["Ga", 0.8333, 0.6667, 0.2238], ["Ga", 0.8333, 0.1667, 0.2238], ["N", 0.1667, 0.6667, 0.2376], ["N", 0.3333, 1.0, 0.2376], ["N", 0.1667, 0.1667, 0.2376], ["N", 0.3333, 0.5, 0.2376], ["N", 0.5, 0.8333, 0.2376], ["N", 0.5, 0.3333, 0.2376], ["N", 0.6667, 0.6667, 0.2376], ["N", 0.8333, 1.0, 0.2376], ["N", 0.6667, 0.1667, 0.2376], ["N", 0.8333, 0.5, 0.2376], ["N", 0.0, 0.8333, 0.2376], ["N", 1.0, 0.3333, 0.2376], ["H", 0.3333, 1.0, 0.2595], ["H", 0.1667, 0.1667, 0.2595], ["H", 0.3333, 0.5, 0.2595], ["H", 0.5, 0.8333, 0.2595], ["H", 0.6667, 0.6667, 0.2595], ["H", 0.6667, 0.1667, 0.2595], ["H", 0.8333, 0.5, 0.2595], ["H", 0.0, 0.8333, 0.2595], ["H", 1.0, 0.3333, 0.2595], ["N", 0.315, 0.136, 0.8618], ["O", 0.3466, 0.0211, 0.7023], ["Sc", 0.4978, 0.6825, 0.67], ["O", 0.8388, 0.4821, 0.7957], ["Sc", 0.5359, 0.6812, 0.9358], ["Sc", 0.4844, 0.3412, 0.9358], ["Si", 0.6516, 0.1452, 0.9494], ["O", 0.5171, 0.0071, 0.7464], ["O", 0.1531, 0.8955, 0.7516], ["O", 0.6807, 0.1614, 0.7016], ["Sc", 0.0394, 0.2169, 0.728], ["Sc", 0.1464, 0.1467, 0.9401], ["N", 0.2361, 0.6881, 0.7451], ["Sc", 0.2134, 0.4527, 0.929], ["Sc", 0.2455, 0.0801, 0.7805], ["O", 0.7356, 0.8205, 0.9107], ["Sc", 0.1597, 0.3479, 0.8205], ["Si", 0.2781, 0.0022, 0.8841], ["N", 0.6017, 0.6788, 0.8444], ["Sc", 0.0059, 0.5259, 0.8184], ["O", 0.3494, 0.4664, 0.844], ["Si", 0.8604, 0.6659, 0.6826], ["Sc", 0.8416, 0.8346, 0.7272], ["N", 0.9859, 0.0759, 0.9095], ["Sc", 0.8436, 0.3576, 0.7109], ["Si", 0.5003, 0.5199, 0.8274], ["O", 0.0101, 0.0274, 0.7457], ["N", 0.5094, 0.0261, 0.6444], ["O", 0.5276, 0.3787, 0.8964], ["Sc", 0.8148, 0.3105, 0.7762], ["Sc", 0.3677, 0.8462, 0.72], ["O", 0.9691, 0.992, 0.962], ["O", 0.5507, 0.881, 0.8777], ["O", 0.3374, 0.1813, 0.6437], ["O", 0.8601, 0.1645, 0.7558], ["O", 0.1468, 0.8059, 0.9625], ["O", 0.4854, 0.5442, 0.7933], ["Sc", 0.9931, 0.7967, 0.7841], ["Sc", 0.4129, 0.6722, 0.8641], ["O", 0.3878, 0.5947, 0.9027], ["O", 0.0485, 0.5457, 0.644], ["O", 0.8339, 0.1673, 0.6435], ["Sc", 0.4943, 0.1958, 0.8348], ["O", 0.1808, 0.3327, 0.6442], ["Sc", 0.9416, 0.8616, 0.9056], ["O", 0.1879, 0.8634, 0.8629], ["O", 0.1613, 0.1943, 0.6957], ["O", 0.5652, 0.5056, 0.7426], ["N", 0.7878, 0.7104, 0.8], ["O", 0.1924, 0.8244, 0.6408], ["N", 0.3446, 0.2011, 0.7457], ["O", 0.5259, 0.5158, 0.9584], ["O", 0.6529, 0.8415, 0.962], ["O", 0.7208, 0.877, 0.7588], ["O", 0.6558, 0.1879, 0.8047], ["Sc", 0.1688, 0.0273, 0.7184], ["Sc", 0.8904, 0.0263, 0.783], ["Sc", 0.3389, 0.0132, 0.6597], ["N", 0.1024, 0.2126, 0.8553], ["Si", 0.1849, 0.6835, 0.656], ["O", 0.6665, 0.0971, 0.9168], ["Sc", 0.5115, 0.199, 0.7248], ["O", 0.5545, 0.4086, 0.8312], ["Sc", 0.7756, 0.1551, 0.8353], ["O", 0.0111, 0.5299, 0.9593], ["O", 0.2156, 0.6394, 0.8526], ["O", 0.8832, 0.6817, 0.7486], ["O", 0.9881, 0.4647, 0.7467], ["O", 0.4238, 0.5169, 0.6981], ["O", 0.8904, 0.5458, 0.6948], ["Sc", 0.5175, 0.998, 0.7894], ["O", 0.7901, 0.1486, 0.963], ["O", 0.5993, 0.1298, 0.8612], ["Sc", 0.0775, 0.6611, 0.8777], ["N", 0.7071, 0.6595, 0.6948], ["N", 0.9112, 0.8482, 0.8628], ["O", 0.1999, 0.7222, 0.6896], ["O", 0.9958, 0.0265, 0.6422], ["Sc", 0.3393, 0.3375, 0.669], ["Si", 0.5558, 0.0246, 0.889], ["Sc", 0.6636, 0.0316, 0.6677], ["N", 0.7576, 0.9755, 0.8181], ["Sc", 0.794, 0.6542, 0.8414], ["O", 0.0489, 0.9879, 0.8024], ["N", 0.4014, 0.9893, 0.9027], ["O", 0.6621, 0.8404, 0.6452], ["Sc", 0.3489, 0.3277, 0.8772], ["N", 0.3285, 0.1527, 0.9582], ["O", 0.327, 0.6779, 0.645], ["Sc", 0.8137, 0.9965, 0.9377], ["O", 0.141, 0.3113, 0.9614], ["O", 0.1712, 0.9835, 0.9114], ["O", 0.0947, 0.7283, 0.8068], ["Si", 0.1554, 0.5255, 0.7578], ["O", 0.5285, 0.356, 0.6948], ["O", 0.2881, 0.3199, 0.9178], ["Sc", 0.2775, 0.8209, 0.825], ["N", 0.9849, 0.8276, 0.6964], ["Sc", 0.8496, 0.8815, 0.6658], ["Sc", 0.721, 0.5405, 0.7722], ["Si", 0.5656, 0.5101, 0.7075], ["O", 0.5051, 0.0146, 0.9623], ["O", 0.8523, 0.6864, 0.6471], ["O", 0.161, 0.5119, 0.7932], ["Si", 0.0007, 0.1976, 0.8848], ["O", 0.1936, 0.4039, 0.7465], ["O", 0.7012, 0.3354, 0.7453], ["O", 0.9818, 0.3053, 0.6982], ["O", 0.058, 0.354, 0.8995], ["Sc", 0.6957, 0.0102, 0.7285], ["O", 0.6479, 0.2883, 0.9573], ["O", 0.5293, 0.8497, 0.698], ["Si", 0.002, 0.6662, 0.9495], ["O", 0.2429, 0.265, 0.7951], ["N", 0.3654, 0.0273, 0.8075], ["O", 0.9186, 0.5661, 0.8537], ["Sc", 0.3123, 0.9751, 0.9428], ["O", 0.9443, 0.3093, 0.8156], ["O", 0.3453, 0.6341, 0.9575], ["N", 0.8321, 0.998, 0.6975], ["O", 0.8353, 0.1148, 0.8729], ["O", 0.4787, 0.5154, 0.6442], ["O", 0.451, 0.8164, 0.8109], ["Sc", 0.6271, 0.7749, 0.8003], ["Sc", 0.0941, 0.0272, 0.845], ["Sc", 0.0567, 0.6886, 0.7266], ["O", 0.0055, 0.6923, 0.9151], ["Sc", 0.3607, 0.3861, 0.761], ["O", 0.8662, 0.6695, 0.9612], ["Sc", 0.7437, 0.8902, 0.8638], ["Sc", 0.0078, 0.1973, 0.6661]]}, "definitions": "The barrier for holes is the channel's valence edge less the insulator's, and that for electrons is the insulator's conduction edge less the channel's. By our own rule, the glass's valence edge passes over one filled level for every 20 anions, which in oxides usually puts it 0.2 to 0.7 eV under the highest, and with nitrogen can put it further. Its conduction edge passes over up to as many empty levels that are spread over fewer than ten atoms.", "run_times": ["r²SCAN and HSE06 on the channel's crystal (4 atoms): 11 s on 16 vCPUs (Intel Xeon).", "melt, quench and vibrations of the glass with PET-MAD, 6 runs (110 atoms): 986 to 1,568 s each on 4 vCPUs (AMD EPYC, Intel Xeon).", "r²SCAN relaxation of the glass in the DFT code, 6 runs (110 atoms): 119 to 1,119 s each on 16 vCPUs (AMD EPYC, Intel Xeon).", "levels of the glass in the DFT code, once with HSE06 and twice with dielectric-dependent PBE0, 6 runs (110 atoms): 229 to 395 s each on 16 vCPUs (AMD EPYC, Intel Xeon).", "melt and quench of the insulator on the channel with PET-MAD, 10 runs (299 atoms): 839 to 1,743 s each on 16 vCPUs (AMD EPYC, Intel Xeon).", "r²SCAN relaxation of the stack in the DFT code, 10 runs (389 atoms): 345 to 870 s each on 16 vCPUs (AMD EPYC, Intel Xeon)."]}